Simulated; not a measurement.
{"formula": "Mg5NiZn4", "space_group": "P4/mmm", "property": "relaxed structure and formation energy", "method": {"name": "r²SCAN", "program": "dft", "known_error": "On alloys and other crystals with few anions or none in our tests, it missed measured formation enthalpies by 0.05 eV per atom and volumes by 1.5% on average. Its competing phases and elements may have used any of our builds. Put on one zero, their energies agreed within 0.13 meV per atom in nine of ten, but about one magnetic run in fifty ended in another state."}, "notes": ["A learned potential took the relaxation's first steps, and DFT finished it. No distortion of lower symmetry was looked for, except any that an order of spins or orbitals brings, so the crystal may be unstable against one.", "The hull is built from a list of measured and predicted phases of these elements, in the same method. Most of those were relaxed by a learned potential and then loosely by DFT, which in a few left the potential's cell as it was.", "In our tests the cohesive energies of 22 transition metals missed by 0.4 eV per atom on average, and a compound carries its elements' errors in proportion.", "The states at the Fermi level are averaged over about 0.1 eV.", "A label such as Mg1 counts that element's sites, in the structure's order.", "The formation energy is relative to hcp Mg, ferromagnetic fcc Ni and hcp Zn.", "Our list of phases has no other structure of this formula, so none was compared."], "values": {"formation_energy_eV_per_atom": -0.081, "energy_above_hull_meV_per_atom": 95, "cohesive_energy_eV_per_atom": 1.99, "band_gap_eV": 0.0, "states_at_fermi_level_per_eV_per_atom": 0.31, "unenhanced_sommerfeld_coefficient_mJ_per_K2_per_mol_of_atoms": 0.74, "density_g_per_cm3": 4.44, "volume_Å3_per_atom": 16.53, "magnetic_order": "none", "dimensions_of_bonding": 3, "is_polar": false, "nearest_neighbours_Å": {"Mg–Ni": 2.66, "Mg–Zn": 2.77}, "neighbours": {"Mg1": "8 Zn at 2.81 Å and 4 Mg at 3.20 Å", "Mg2": "8 Zn (4 at 2.82 and 4 at 2.84 Å) and 4 Mg at 3.20 Å", "Mg3": "4 Ni at 2.66 Å, 4 Zn at 2.77 Å and 1 Mg at 2.81 Å", "Ni": "8 Mg at 2.66 Å and 2 Zn at 3.00 Å", "Zn1": "8 Mg (4 at 2.81 and 4 at 2.82 Å) and 4 Zn at 3.20 Å", "Zn2": "8 Mg (4 at 2.77 and 4 at 2.84 Å), 1 Ni at 3.00 Å and 4 Zn at 3.20 Å"}, "shortest_distances_of_other_pairs_Å": {"Ni–Ni": 3.2}, "lowest_mixture_of_other_formulas": [{"formula": "Mg2NiZn3", "space_group": "R-3m", "share_of_atoms": 0.6, "formation_energy_eV_per_atom": -0.253, "structure_is_from": "Alexandria"}, {"formula": "Mg", "share_of_atoms": 0.25}, {"formula": "MgZn2", "space_group": "P6_3/mmc", "share_of_atoms": 0.15, "formation_energy_eV_per_atom": -0.165, "structure_is_from": "the Materials Project"}], "energy_above_that_mixture_meV_per_atom": 95}, "structure": {"cell": {"a": 3.199, "c": 16.149}, "sites": [["Mg", "1a", 0, 0, 0], ["Mg", "2g", 0, 0, 0.2077], ["Mg", "2g", 0, 0, 0.4131], ["Ni", "1d", 0.5, 0.5, 0.5], ["Zn", "2h", 0.5, 0.5, 0.1032], ["Zn", "2h", 0.5, 0.5, 0.3143]], "relaxed_in": "r²SCAN", "before_relaxation": {"source": "a guess, made by putting other elements into a known structure and scaling its cell", "space_group": "P4/mmm", "cell": {"a": 3.204, "c": 17.349}, "sites": [["Mg", "1a", 0, 0, 0], ["Mg", "2g", 0, 0, 0.2116], ["Mg", "2g", 0, 0, 0.4196], ["Ni", "1d", 0.5, 0.5, 0.5], ["Zn", "2h", 0.5, 0.5, 0.1057], ["Zn", "2h", 0.5, 0.5, 0.3157]]}}, "notes_on_the_results": {"notes": ["No lower state came from starting with parallel or opposed spins."]}, "run_times": {"relaxation_and_ground_state": ["The learned potential PET-OMat, first guess at the structure, which DFT may not use (10 atoms): 10 s on 4 vCPUs (AMD EPYC).", "r²SCAN single point, 6 runs (10 atoms): from 11 s (50 k-points, spin-polarised) to 20 s (256 k-points, spin-polarised, light settings) on 4 vCPUs (AMD EPYC), summing to 92 s.", "r²SCAN single point, 4 runs (20 atoms, 128 k-points, spin-polarised, light settings): 8 to 12 s each on 16 vCPUs (AMD EPYC), summing to 41 s.", "r²SCAN relaxation, 2 runs (10 atoms): 14 s (484 k-points, 8 steps) and 16 s (256 k-points, 12 steps) on 16 vCPUs (AMD EPYC).", "r²SCAN single point with band energies (10 atoms, 288 k-points, bands at 162 k-points): 10 s on 16 vCPUs (AMD EPYC).", "Together these used 28 vCPU-minutes."]}}